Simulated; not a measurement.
{"formula": "C16H14N2NiO5", "space_group": "P-1", "property": "refractive index and optical absorption", "method": {"name": "r²SCAN+rVV10 by independent particles, moved to HSE06's gap, without excitons, local fields, phonons or spin–orbit coupling", "program": "dft", "known_error": "We have no test on magnets, and in our tests on 54 other crystals with direct gaps over 1.2 eV, it missed the refractive index measured below the gap by 3% on average."}, "notes": ["In a magnet one shift for all transitions is crude, and those within an ion's own shell, which colour many such crystals, are missing. Local fields would lower the index and the absorption most for light polarised perpendicular to its chains.", "The onsets share the error of HSE06's gap. In our tests on 44 magnetic insulators of 3d metals, HSE06 missed the measured gap, mostly an edge of absorption, by 0.7 eV on average, and was usually too wide.", "Coordinates of k are in the reciprocal axes of the conventional cell.", "The remaining notes are on the crystal's structure and ground state.", "Without a U, the gap in r²SCAN+rVV10 of a compound with moments on an open d shell can be several times too narrow.", "r²SCAN+rVV10 can choose the wrong magnetic order, or give one to a crystal that really has none."], "caution": "The crystal's structure or ground state is in some doubt; see the notes after the results.", "structure": {"cell": {"a": 7.387, "b": 10.018, "c": 10.213, "alpha": 96.27, "beta": 106.23, "gamma": 101.58}, "sites": [["N", "2i", 0.0148, 0.305, 0.1304], ["N", "2i", 0.3896, 0.3887, 0.2774], ["H", "2i", 0.0287, 0.2441, 0.7976], ["H", "2i", 0.0885, 0.097, 0.5872], ["H", "2i", 0.1787, 0.0989, 0.955], ["H", "2i", 0.1746, 0.4088, 0.5325], ["H", "2i", 0.2039, 0.8725, 0.5433], ["H", "2i", 0.224, 0.8496, 0.9834], ["H", "2i", 0.2605, 0.1296, 0.754], ["H", "2i", 0.3154, 0.8328, 0.3409], ["H", "2i", 0.3172, 0.4387, 0.9351], ["H", "2i", 0.3602, 0.0267, 0.5401], ["H", "2i", 0.3462, 0.6552, 0.6441], ["H", "2i", 0.3903, 0.1127, 0.0591], ["H", "2i", 0.3632, 0.2312, 0.5474], ["H", "2i", 0.4473, 0.6944, 0.0279], ["Ni", "2i", 0.2159, 0.1944, 0.206], ["C", "2i", 0.0246, 0.9536, 0.7143], ["C", "2i", 0.0287, 0.4609, 0.8363], ["C", "2i", 0.0591, 0.6813, 0.2224], ["C", "2i", 0.0857, 0.4417, 0.1836], ["C", "2i", 0.17, 0.0481, 0.6671], ["C", "2i", 0.1709, 0.7396, 0.9433], ["C", "2i", 0.2255, 0.5113, 0.916], ["C", "2i", 0.2505, 0.724, 0.2984], ["C", "2i", 0.287, 0.4867, 0.2618], ["C", "2i", 0.2963, 0.6504, 0.9686], ["C", "2i", 0.2948, 0.9706, 0.6082], ["C", "2i", 0.3275, 0.4357, 0.5915], ["C", "2i", 0.3698, 0.6276, 0.3203], ["C", "2i", 0.4224, 0.5731, 0.6533], ["C", "2i", 0.4319, 0.3358, 0.602], ["C", "2i", 0.4524, 0.9349, 0.7203], ["O", "2i", 0.0067, 0.0089, 0.1721], ["O", "2i", 0.0705, 0.1619, 0.3594], ["O", "2i", 0.2874, 0.1643, 0.0279], ["O", "2i", 0.4214, 0.1122, 0.3209], ["O", "2i", 0.4464, 0.9508, 0.8421]], "relaxed_in": "r²SCAN+rVV10", "starting_structure": "a measured one from the Crystallography Open Database"}, "values": {"refractive_index_at_long_wavelengths": 1.79, "electronic_permittivity": 3.21, "refractive_index_at_589_nm": 1.84, "refractive_index_at_589_nm_by_polarisation": {"at 16° from c": 1.59, "at 15° from b": 1.88, "at 36° from a": 2.02}, "birefringence_at_long_wavelengths": 0.377, "birefringence_at_589_nm": 0.435, "abbe_number": 21, "onset_of_direct_absorption_at_1_per_μm_eV": 3.96, "onset_above_band_gap_eV": 0.5, "onset_of_direct_absorption_at_10_per_μm_eV": 4.58, "direct_absorption_at_589_nm_per_μm": 0, "efficiency_of_an_ideal_solar_cell_0.5_μm_thick_by_direct_absorption_percent": 0.3}, "ground_state": {"method": "r²SCAN+rVV10", "program": "dft", "energy_above_hull_meV_per_atom": 148, "magnetic_order": "antiferromagnetic", "kind_of_order_is_decided_in_this_method": false}, "notes_on_the_results": {"notes": ["Every transition is moved up by 1.49 eV, which makes the least direct gap 3.46 eV, as in HSE06. That is also its band gap, to within 0.02 eV.", "The transition across r²SCAN+rVV10's least direct gap, at the zone-boundary point k = (0, 0.5, −0.5), is forbidden or nearly so: its Kane energy 2|p|²/m is under 0.01 eV. The first transition at that point whose mean Kane energy is 1 eV or more lies 1.56 eV higher.", "Direct absorption that is under 1 per μm, but can still matter in a thick piece, begins at the least direct gap of 3.46 eV.", "Some polarisation reaches 1 per μm at 3.86 eV, and at 4.01 eV all of them do, a spread of 0.14 eV. The first polarisation lies at 38° from b and the last at 12° from c, 43° apart. In between, the strongest absorption falls back to 1.1 per μm, at 3.94 eV.", "Up to 10 eV, the mean ε₂, smoothed by 0.1 eV, has peaks of 0.69 at 4.2 eV, 5.4 at 5.5 eV, 2.8 at 6.6 eV and 2.0 at 8.6 eV.", "The remaining notes are on the crystal's structure and ground state.", "Its volume ends 6% smaller than in the measured structure from which it began. The calculation leaves out thermal and zero-point expansion.", "The magnetic order is undecided, since the lowest states are too close to rank with confidence."]}, "run_times": {"this_property": ["HSE06 single point with band energies (76 atoms, 12 k-points, bands at 6 k-points, spin-polarised): 1.8 min on 32 vCPUs (AMD EPYC).", "r²SCAN+rVV10 single point with independent-particle optics (76 atoms, 60 k-points, 321 bands, k·p interpolation between the k-points, spin-polarised): 7.2 min on 16 vCPUs (AMD EPYC).", "r²SCAN+rVV10 single point with independent-particle optics (76 atoms, 60 k-points, 1 k-point for the optics, 107 empty bands, spin-polarised): 6.2 min on 16 vCPUs (AMD EPYC).", "Together these used 4.5 vCPU-hours."]}}